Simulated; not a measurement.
{"title": "A matched pair for the selective deposition of Ru: Ru(EtCp)(dmpd), with SiMe₂(NMe₂)₂ as the inhibitor, on Cu(111) and on SiOCH", "precursor": "Ru(EtCp)(dmpd) [(2,4-dimethylpentadienyl)(ethylcyclopentadienyl)ruthenium]", "inhibitor": "SiMe₂(NMe₂)₂ [bis(dimethylamino)dimethylsilane]", "co-reactant": "H₂ [hydrogen]", "series": ["Selective deposition: each precursor, after SiMe₂(NMe₂)₂ [bis(dimethylamino)dimethylsilane], on two surfaces. The first is bare Cu(111), and the second is methylated amorphous SiO₂ (a model of SiOCH), with 2.8 Si–CH₃ and 1.4 OH per nm²", "Selective deposition: Ru(EtCp)(dmpd) [(2,4-dimethylpentadienyl)(ethylcyclopentadienyl)ruthenium], after each inhibitor, on two surfaces. The first is bare Cu(111), and the second is methylated amorphous SiO₂ (a model of SiOCH), with 2.8 Si–CH₃ and 1.4 OH per nm²"], "method": "Plane-wave PAW DFT, on periodic slabs. Learned potentials quenched any glass and proposed the poses and paths, and r²SCAN+rVV10 refined the lowest, so it gives the structures, bond lengths and charges. The other functionals' energies are single points on those structures, with hybrids only where the slab has a gap. A lower pose or path may exist, and only a few sorts of first reaction were searched. On a layer those were up to three sorts at what is left of the surface, and one attack on the inhibitor.", "known_errors": "Such calculations failed our test of whether they predict a measured selectivity. A kinetic rule, which we fixed beforehand, turned their energies into a call of growth on one surface, on the other, or with no selectivity. It was right for 22 of 50 published cases (44%), where always saying “no selectivity” is right for 25. Of the 25 selective cases it got 6 and had 3 backwards, and it called 9 of the other 25 selective. Where all the functionals agreed it was right for 19 of 38. On 24 further cases it got 11, as does that same guess. This tests the slabs, the energies and that rule together, and says nothing of any one energy's accuracy. The simpler comparisons of rates that are given here weren't tested themselves, and neither they nor the methods' agreement should be read as a forecast of whether or where a film grows. Each surface is one small, ideal patch, which is taken to stay as it is. A rate is that of the most reactive site that was found, however scarce, so a face with few such sites can seem as reactive as one with many. Steps, grain boundaries, dirt, later reactions, the precursor's decomposition in the gas and the growth of nuclei are left out, so a ratio of first steps' rates isn't a film's selectivity. This method's transition states missed our check against measurements: r²SCAN+rVV10 put 18 of 19, mostly of small molecules on silicon and metals, lower against the gas than experiments do, and was off by 0.38 eV on average (76% of their mean size, or 3.7 decades in a rate at 250 °C), and rev-vdW-DF2 by 0.30 eV (59%). A second check judged r²SCAN+rVV10's mean errors by pass marks that we fixed beforehand. Its measurements are mostly of small molecules, and its desorptions mostly of weakly bound ones, near 200 K. The 55 free-energy barriers to desorption from metals were 22% off, mostly too high, which passes, but is no better than guessing one value for all (rev-vdW-DF2 was 30% off, mostly too low, and misses). Without Au and Ag r²SCAN+rVV10's error is 32%, which would miss. The 31 on bare oxides and graphite were 18% off, which passes (rev-vdW-DF2 was 29% off, and misses). The 20 prefactors of desorption were 1.5 decades off, mostly too high, which only just passes, but is no better than guessing one value for all. The 16 free-energy barriers to a first reaction on metals were 26% off, mostly too low, which misses (rev-vdW-DF2 was 26% off, mostly too low, and misses). The 14 free-energy barriers to a layer's decomposition on metals were 51% off, mostly too high, which misses, and is no better than guessing one value for all (rev-vdW-DF2 was 50% off, and misses). The worst was four times too high, in a perfect layer that left its fragments no free site, and 3 more layers gave no value. The 10 chances that a precursor reacts at a collision were 4.2 decades off, too high in 8, which misses, and is no better than guessing one value for all (rev-vdW-DF2 was 4.0 decades off, too high in 8, and misses). About half of those references are our estimates from the dose that saturates a face, whereas the calculation is for its best site. The 12 chances that H₂ or CH₄ reacts at a collision with a metal were 1.6 decades off, too high in 12, which passes (rev-vdW-DF2 was 1.0 decades off, too high in 10, and passes). The 43 full layers' densities were 27% off, which misses. On metals the outcome was right for 42 of 43 molecules that react on heating, and 18 of 27 that leave whole, which misses. Another 5 of its slowest cases hadn't ended. No rate was checked for a precursor of Mo, Ru or Hf, on a native oxide, or for any precursor on a layer. The SiOCH slab may not be in its lowest form. ", "definitions": "Energies are electronic ones, in eV, with no zero-point term. A binding energy, a top and a reaction energy count from the surface and the molecule apart, and are negative where they lie lower. A reaction's top is its highest saddle, or what stands in for one, and its products may lie higher still. Its barrier is that top above the whole molecule's bound state, as it's given. No barrier was searched between that state and the gas or a path's start, so the desorption barrier is taken as the binding's size. A reaction's values are those of the site where its path was followed, and its product may lie lower at another. A table of the fastest reaction's rates takes each method's own fastest at each temperature. But on a layer each reaction's way in from the gas was followed too, and gives the top where it's the harder step. A layer's loss counts from the intact layer, with any co-reactant apart. It's that of one of the better-held molecules, so a weaker one may go sooner, and the last ones later. A method that has no value for it is given r²SCAN+rVV10's in the fates. Those and the uptakes are a freshly dosed layer's, before any co-reactant. A star marks what is bound to the surface, and ·H a molecule or ligand that has taken up a hydrogen.", "rates": {"about": "Rates are by transition-state theory, from each named method's energies on r²SCAN+rVV10's structures, with a value for each temperature. The spread is the range of the methods' logarithms. rev-vdW-DF2 and optB88-vdW are close kin, so their agreement shows little. Gases are ideal, with their translation, rigid rotation, symmetry number and spin. Calculated vibrations are r²SCAN+rVV10's harmonic ones, of the whole molecule and of the surface's light atoms that it engages. A small imaginary one counts as real, and any under 50 cm⁻¹ is raised to that. Estimated vibrations come from a rule of ours, which turns a gas's rigid motions into soft vibrations and is fitted to calculated ones, so their prefactors are only typical ones. On 919 calculated states, most of them outside that fit, it misses the free energy's thermal part by 12% on average (about 13-fold in a rate at 280 °C), and by far more with bulky ligands, so it's shifted to match a like calculated state where there is one. For a bulky precursor that is bonded or reacting on an insulator's layer, that shift instead comes from fits of ours to how tightly its structure is held, made on about 4,000 calculated states. With each face left out in turn, they miss those states' thermal part by 5% on average (about threefold in a rate at 250 °C). They're less sure in the most crowded states, and at a top that is no saddle. Every site is taken to cover 0.2 nm², to match the calculated one, to ignore its neighbours and to trap each molecule that strikes it while it's empty. Desorption follows from that by detailed balance. “At once” marks a constant over kT/h, about 10¹³ s⁻¹, where this theory fails and no spread is given. A reaction's rate is how fast an unreacted site is converted for good, if that were its only reaction. A product can fall back until its by-product leaves, or until a further step uses it up, which is assumed to take a second. Only the time that a site spends unreacted is counted, so a rate can exceed that step's. A layer's group that leaves as a molecule counts as lost only once it's in the gas. An H atom that splits off an arriving molecule on a metal is assumed not to return. The rate includes the wait for a molecule, so it can't exceed the collisions, and methods that all reach that limit may still differ on the barrier. Tunnelling, other conformers and a weakly bound molecule's free gliding are left out, so the spread isn't the whole error. These are single steps on an ideal face, and not rates of growth.", "celsius": [150, 250, 350], "pressures_Pa": {"precursor": 10, "inhibitor": 100, "co-reactant": 100}}, "surfaces": {"Cu(111)": {"is": "bare Cu(111)", "work_function_eV": {"r²SCAN+rVV10": 4.93}}, "SiOCH": {"is": "methylated amorphous SiO₂ (a model of SiOCH), with 2.8 Si–CH₃ and 1.4 OH per nm²", "note": "This is one patch of 1.5 nm² of one glass, whose sites differ from each other and from other patches'. It has strained small rings, and hollows about 5 Å deep. Its methyls are all on top, where a real low-k film also has them inside, and often pores.", "slab's_band_edges_from_the_vacuum_eV": {"r²SCAN+rVV10": {"highest_filled": -7.73, "lowest_empty": -1.43}, "HSE06-D3(BJ)": {"highest_filled": -8.57, "lowest_empty": -1.24}}}}, "precursor_on_the_clean_surfaces": {"Cu(111)": {"cell": "0.88 nm², 64 atoms before the gas, 4×4 k-points and 510 eV", "doubts": ["Some of these results are doubtful; see the notes after them."], "whole_molecule": {"shortest_distances_Å": {"its H to the face's Cu": 2.24}, "bader_charge_of_the_bound_molecule_e": -0.02, "binding_energy_eV": {"r²SCAN+rVV10": -1.16, "rev-vdW-DF2": -0.9, "optB88-vdW": -1.16, "spread": "0.26 eV (22%)"}, "vibrations": "calculated", "desorption": {"log10_prefactor_per_second_at_250_C": 17.4, "log10_rate_constant_per_second": {"r²SCAN+rVV10": [4.2, 6.8, 8.4], "rev-vdW-DF2": [7.2, 9.2, 10.5], "optB88-vdW": [4.2, 6.7, 8.4], "spread": [3.0, 2.5, 2.1]}}}, "fastest_reaction_by_r²SCAN+rVV10_at_250_C": {"equation": "Ru(EtCp)(dmpd) → C₁₄H₁₉Ru* + H*, by C–H scission", "doubts": ["Some of these results are doubtful; see the notes after them."], "sort": "scission of one of its C–H bonds", "lengths_at_its_top_Å": {"C–H, parting": 1.62}, "bader_charge_of_the_gas's_atoms_at_its_end_e": -0.64, "reaction_energy_eV": {"r²SCAN+rVV10": -1.04, "rev-vdW-DF2": -0.49, "optB88-vdW": -0.63, "spread": "0.55 eV (53%)"}, "vibrations": "calculated", "log10_prefactor_per_second_at_250_C": 12.5, "notes_on_the_results": {"doubts": ["By r²SCAN+rVV10 at 250 °C its H could return within a second, so its rate holds only if that H is carried off.", "On its path the molecule comes near its periodic image, so the values include that contact."]}}, "other_reactions": [{"equation": "Ru(EtCp)(dmpd) → Ru(dmpd)* + EtCp*", "doubts": ["Some of these results are doubtful; see the notes after them."], "r²SCAN+rVV10": {"reaction_energy_eV": -0.92}, "notes_on_the_results": {"doubts": ["At 250 °C its product mostly falls back.", "One of its bonds parts where no saddle was located, so its saddle is that of another stage.", "On its path the molecule comes near its periodic image, so the values include that contact."]}}, {"equation": "Ru(EtCp)(dmpd) → Ru(EtCp)* + dmpd*", "doubts": ["Some of these results are doubtful; see the notes after them."], "r²SCAN+rVV10": {"reaction_energy_eV": -0.26}, "notes_on_the_results": {"doubts": ["At 250 °C its product mostly falls back.", "A stretch of its way has no located saddle, and a higher one may lie there.", "One of its bonds parts where no saddle was located, so its saddle is that of another stage.", "On its path the molecule comes near its periodic image, so the values include that contact.", "Its reaction energy is that of a lower form of the product, to which no way was calculated."]}}], "notes_on_the_results": {"doubts": ["The bound molecule comes within 2.6 Å of its periodic image, so its energy includes that contact."]}}}, "inhibitor_on_the_clean_surfaces": {"Cu(111)": {"cell": "0.88 nm², 64 atoms before the gas, 4×4 k-points and 510 eV", "whole_molecule": {"shortest_distances_Å": {"its N to the face's Cu": 2.35}, "its_most_stretched_bond": "Si–N, by 3%", "bader_charge_of_the_bound_molecule_e": 0.01, "binding_energy_eV": {"r²SCAN+rVV10": -1.16, "rev-vdW-DF2": -0.77, "optB88-vdW": -0.94, "spread": "0.39 eV (34%)"}, "vibrations": "calculated", "desorption": {"log10_prefactor_per_second_at_250_C": 19.7, "log10_rate_constant_per_second": {"r²SCAN+rVV10": [6.9, 9.4, 11.0], "rev-vdW-DF2": [11.5, "at once", "at once"], "optB88-vdW": [9.5, 11.5, 12.8], "spread": [4.6, null, null]}}}, "fastest_reaction_by_r²SCAN+rVV10_at_250_C": {"equation": "SiMe₂(NMe₂)₂ → C₆H₁₇N₂Si* + H*, by C–H scission", "doubts": ["Some of these results are doubtful; see the notes after them."], "sort": "scission of one of its C–H bonds", "lengths_at_its_top_Å": {"C–H, parting": 1.96}, "bader_charge_of_the_gas's_atoms_at_its_end_e": -0.38, "reaction_energy_eV": {"r²SCAN+rVV10": -0.47, "rev-vdW-DF2": -0.07, "optB88-vdW": -0.18, "spread": "0.40 eV (85%)"}, "vibrations": "calculated", "log10_prefactor_per_second_at_250_C": 14.9, "notes_on_the_results": {"doubts": ["By r²SCAN+rVV10 at 250 °C its H could return within a second, so its rate holds only if that H is carried off.", "Its reaction energy is that of a lower form of the product, to which no way was calculated."]}}, "other_reactions": [{"equation": "SiMe₂(NMe₂)₂ → SiMe₂(NMe₂)* + NMe₂*", "doubts": ["Some of these results are doubtful; see the notes after them."], "r²SCAN+rVV10": {"reaction_energy_eV": -0.65}, "notes_on_the_results": {"doubts": ["At 250 °C its product mostly falls back.", "Another proposed path, which might be lower, came to nothing in DFT.", "On its path the molecule comes near its periodic image, so the values include that contact.", "Its reaction energy is that of a lower form of the product, to which no way was calculated."]}}]}, "SiOCH": {"whole_molecule": {"shortest_distances_Å": {"its N to the face's H": 1.6}, "bader_charge_of_the_bound_molecule_e": 0.1, "binding_energy_eV": {"r²SCAN+rVV10": -0.92, "rev-vdW-DF2": -0.86, "optB88-vdW": -1.1, "HSE06-D3(BJ)": -0.95, "ωB97M-V": -0.9, "spread": "0.24 eV (26%)"}, "vibrations": "calculated", "desorption": {"log10_prefactor_per_second_at_250_C": 18.3, "log10_rate_constant_per_second": {"r²SCAN+rVV10": [8.5, 10.4, 11.6], "rev-vdW-DF2": [9.1, 10.8, 12.0], "optB88-vdW": [6.3, 8.6, 10.1], "HSE06-D3(BJ)": [8.0, 10.0, 11.3], "ωB97M-V": [8.6, 10.5, 11.7], "spread": [2.8, 2.2, 1.9]}}}, "fastest_reaction_by_r²SCAN+rVV10_at_250_C": {"equation": "O–H* + SiMe₂(NMe₂)₂ → O–SiMe₂(NMe₂)* + HNMe₂", "sort": "exchange of its NMe₂ with the face's O–H", "lengths_at_its_top_Å": {"O–H, parting": 1.72, "H–N, forming": 1.04, "Si–O, forming": 2.26}, "reaction_energy_with_the_by_product_in_the_gas_eV": {"r²SCAN+rVV10": -1.1, "rev-vdW-DF2": -1.01, "optB88-vdW": -1.2, "HSE06-D3(BJ)": -1.18, "ωB97M-V": -1.14, "spread": "0.19 eV (17%)"}, "desorption_barrier_of_the_by_product_eV": {"r²SCAN+rVV10": 0.42, "rev-vdW-DF2": 0.39, "optB88-vdW": 0.57, "HSE06-D3(BJ)": 0.47, "ωB97M-V": 0.46, "spread": "0.18 eV (43%)"}, "vibrations": "calculated", "log10_prefactor_per_second_at_250_C": 11.1}}}, "inhibitor_layers": {"Cu(111)": {"form": "a layer of SiC₆H₁₇N₂ from SiMe₂(NMe₂)₂, held by C–Cu bonds (SiMe₂(NMe₂)₂ → SiC₆H₁₇N₂* + ½ H₂)", "molecules_in_the_cell": 3, "molecules_per_nm2": 2.0, "height_Å": 6.1, "bonds_to_the_face": {"C–Cu": {"for_each_molecule": 1.7, "mean_Å": 2.16}, "N–Cu": {"for_each_molecule": 0.7, "mean_Å": 2.19}}, "share_of_the_face_hidden_from_above": 0.95, "widest_opening_from_above_Å": 1.1, "widest_opening_with_one_missing_Å": 5.5, "energy_of_adding_the_first_eV": {"r²SCAN+rVV10": -0.42, "rev-vdW-DF2": 0.03, "optB88-vdW": -0.05, "spread": "0.45 eV (107%)"}, "notes_on_the_results": {"doubts": ["By r²SCAN+rVV10 this form wouldn't be taken up in 100 s at 100 Pa and then stay for a second, between 100 and 300 °C, so the layer may not form.", "At 200 °C, with the inhibitor at 100 Pa and what it gives off at 0.1 Pa, this layer's free energy is about 1.4 eV a cell above that of the clean face, by r²SCAN+rVV10 and a lone molecule's thermal terms. So it would fill only with more of the inhibitor, or less of that gas."]}}, "SiOCH": {"form": "a layer of SiC₄H₁₂N from SiMe₂(NMe₂)₂, held by Si–O bonds, in place of some of the face's H (SiMe₂(NMe₂)₂ + H* → SiC₄H₁₂N* + C₂H₇N)", "doubts": ["Some of these results are doubtful; see the notes after them."], "molecules_in_the_cell": 1, "molecules_per_nm2": 0.7, "height_Å": 3.2, "bonds_to_the_face": {"Si–O": {"for_each_molecule": 1.0, "mean_Å": 1.64}}, "share_of_the_face_hidden_from_above": 0.26, "widest_opening_from_above_Å": 9.1, "face's_protons_left_in_the_cell": {"O–H": 1}, "energy_of_adding_the_first_eV": {"r²SCAN+rVV10": -1.12, "rev-vdW-DF2": -1.04, "optB88-vdW": -1.25, "HSE06-D3(BJ)": -1.21, "ωB97M-V": -1.17, "spread": "0.21 eV (19%)"}, "loss_by_H₂": {"equation": "C₄H₁₂NSi* + H₂ → C₄H₁₃NSi + H*", "reaction_energy_with_the_by_product_in_the_gas_eV": {"r²SCAN+rVV10": 1.63, "rev-vdW-DF2": 1.53, "optB88-vdW": 1.8, "HSE06-D3(BJ)": 1.63, "ωB97M-V": 1.66, "spread": "0.27 eV (17%)"}, "vibrations": "calculated", "log10_rate_per_molecule_per_second": {"r²SCAN+rVV10": [-27.3, -21.5, -17.5], "rev-vdW-DF2": [-25.9, -20.4, -16.6], "optB88-vdW": [-27.0, -21.2, -17.3], "HSE06-D3(BJ)": [-27.5, -21.6, -17.6], "ωB97M-V": [-28.9, -22.8, -18.6], "spread": [3.0, 2.4, 2.0]}}, "notes_on_the_results": {"doubts": ["The layer that we call full hides 26% of the face, not counting the face's own groups, and has an opening 9.1 Å wide. One more molecule can be added, and only our criterion on its energy stops the layer there."]}}}, "precursor_on_a_full_layer": {"Cu(111)": "It wasn't calculated, since this layer isn't shown to stay at any of these temperatures, by any of the methods.", "SiOCH": {"not_searched": ["The clean face's reaction O–H* + Ru(EtCp)(dmpd) → O–Ru(dmpd)* + EtCpH wasn't searched here."], "whole_molecule": {"shortest_distances_Å": {"its Ru to the face's H": 3.16}, "height_of_its_Ru_above_the_undisturbed_layer's_highest_heavy_atom_Å": 0.2, "bader_charge_of_the_bound_molecule_e": 0.02, "binding_energy_eV": {"r²SCAN+rVV10": -0.74, "rev-vdW-DF2": -0.66, "optB88-vdW": -0.97, "HSE06-D3(BJ)": -0.83, "ωB97M-V": -0.85, "spread": "0.31 eV (42%)"}, "vibrations": "estimated", "desorption": {"log10_prefactor_per_second_at_250_C": 18.9, "log10_rate_constant_per_second": {"r²SCAN+rVV10": [11.5, 12.9, "at once"], "rev-vdW-DF2": [12.4, "at once", "at once"], "optB88-vdW": [8.6, 10.6, 11.9], "HSE06-D3(BJ)": [10.4, 12.0, 13.1], "ωB97M-V": [10.1, 11.8, 12.9], "spread": [3.8, null, null]}}}, "other_reactions": [{"equation": "O–[C₄H₁₂NSi]* + Ru(EtCp)(dmpd) → O–Ru(EtCp)* + [C₄H₁₂NSi]dmpd, where the inhibitor's group is in square brackets", "doubts": ["Its way in between the inhibitors wasn't followed all the way from the gas, and may have a higher point."], "r²SCAN+rVV10": {"reaction_energy_with_the_by_product_in_the_gas_eV": 2.95}}]}}, "precursor_on_a_layer_with_one_molecule_missing": {"Cu(111)": "It wasn't calculated, since this layer isn't shown to stay at any of these temperatures, by any of the methods.", "SiOCH": "The cell holds one molecule, so this is the clean surface."}, "comparison": {"about": "These are calculated steps on ideal slabs, and no forecast of whether or where a film grows, even where the methods agree. A rule that we built on such steps called 22 of 50 published cases of selective deposition rightly (44%), where always saying “no selectivity” gets 25. What follows comes from the same states as the rates above. The precursor's uptake is how often an empty site gains it for at least a second. Where the bound molecule stays that long, every collision is assumed to count, less any that a calculated saddle before that state turns back. Otherwise it's the collisions times the chance of its likeliest reaction that leaves its central atom there. It has a range where a product can fall back or carry that atom off, or where the whole molecule, if it ignored its neighbours, would fill most sites but leaves within a second, as the further step that uses that state up takes a second or no time. Where r²SCAN+rVV10 has a by-product leave within that second, its calculated exit is the further step, and gives no range. By our own criterion the inhibitor stays where a lone molecule takes the layer's form within 100 s at 100 Pa, and then can't return to the gas within a second. A form that loses an H to a metal, or an acidic one to a bare metallic nitride's N or a metal's adsorbed O (whose hop to the metal is assumed), stays instead unless it's over 0.2 eV uphill in free energy, with that H adsorbed or gone as H₂ at 0.1 Pa, and always where we lack the H's energy. The layer is then taken to be complete, unless heat removes one of its molecules, or takes one over the top of a scission on a metal (other than a β hydrogen's), within a second, which may only thin it, and the precursor then has no rate. Nor has it where a form that wouldn't last crosses such a top, or loses one of two fragments other than H, sooner than it returns to the gas. Otherwise, where no form stays the surface is taken to be clean, though a few molecules may still break there, and where only another form does, whose layer wasn't calculated, the precursor has no rate. A layer is full by our own cut-off on what a further molecule gains, and a missing molecule's site is as it was before the inhibitor came. Further bonds, cross-links and reactions of a molecule's leftover ligands are left out, and only a few sorts of loss were searched. A form that has given off a by-product is assumed not to return, though on a hydroxylated oxide it might, by taking a neighbouring OH's proton.", "the_inhibitor's_fate": {"Cu(111)": {"r²SCAN+rVV10": ["has no known fate (its layer's energies and a lone molecule's disagree)", "doesn't stay", "doesn't stay"], "rev-vdW-DF2": ["doesn't stay", "doesn't stay", "doesn't stay"], "optB88-vdW": ["doesn't stay", "doesn't stay", "doesn't stay"]}, "SiOCH": {"note": "These leave out its decomposition, which has no calculated rate.", "r²SCAN+rVV10": ["stays", "stays", "stays"], "rev-vdW-DF2": ["stays", "stays", "stays"], "optB88-vdW": ["stays", "stays", "stays"], "HSE06-D3(BJ)": ["stays", "stays", "stays"], "ωB97M-V": ["stays", "stays", "stays"]}}, "log10_of_the_precursor's_uptake_on_Cu(111)_over_that_on_SiOCH": {"without the inhibitor": {"r²SCAN+rVV10": ["8.6 to 10.1", 7.9, 6.2], "rev-vdW-DF2": ["4.3 to 5.8", 3.9, 3.1], "optB88-vdW": ["1.7 to 3.2", 2.1, 1.4], "spread": [6.9, 5.8, 4.8]}}, "at_250_C": {"the inhibitor": "By r²SCAN+rVV10, on Cu(111) the inhibitor doesn't stay, and on SiOCH it stays. On SiOCH one more molecule would still lower the free energy, by about 0.5 eV, so a real layer may be denser, and may block better. On SiOCH the layer that we call full hides only 26% of the face, not counting any groups of the face's own. On SiOCH each of its molecules keeps a reactive group on its Si, whose further reactions are left out. On SiOCH no rate is given for the layer's loss by heat.", "without the inhibitor": "By r²SCAN+rVV10, on Cu(111) the precursor is taken up by reacting (Ru(EtCp)(dmpd) → C₁₄H₁₉Ru* + H*, by C–H scission), at about 10^1 s⁻¹. On Cu(111) that holds only if the H that it loses doesn't return. On SiOCH the precursor is taken up by reacting (O–H* + Ru(EtCp)(dmpd) → O–Ru(EtCp)* + Hdmpd), at about 10^-7 s⁻¹. On SiOCH that reaction may have an easier way than the one that is given, so the rate may be too low. Its calculated uptake is at least tenfold faster on Cu(111) by all 3 methods."}}}